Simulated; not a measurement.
{"formula": "Sr6Zn2N", "space_group": "P2_1/c", "property": "orbital make-up of the electronic states", "method": {"name": "r²SCAN, with Löwdin's projections of the states", "program": "our DFT code", "known_error": "In our tests on 61 crystals, our DFT code and VASP agreed within 0.05 eV on a centre and 1 point on a share nine times in ten, but another choice of orbitals often changes a share by 10 to 60% of itself, and typically moves a centre by 0.1 eV, or by 0.3 for an early metal's d and 0.7 for a metal's p."}, "notes": ["Our DFT code projects the states on free atoms' orbitals, made orthogonal by Löwdin's method, and our own script averages over energy, so counts and shares are approximate.", "A shell's centre is the mean energy of the middle 80% of its filled states, over all its element's atoms, and its marks are the means around their 10% and 90% points. Its count includes its share of the bonds, so a formally empty shell has one too.", "What a shell has below the lowest energy that is counted, as in the 2s bands of N, O and F, is left out, so its count can be short.", "In our tests against measurement (in arXiv:1505.05245 and arXiv:2007.11150), r²SCAN put the d states of Zn and Cd 1.6 to 3.2 eV too high.", "Energies are from the Fermi level, and states are counted down to −12 eV, or −17 for Zn 3d. A shell may have gaps between its marks, so its centre is a mean and needn't be a level. Weight in a distant band can pull a mark far out, and the centre too.", "Densities of states are of both spins, and are converged to about 5%, except beside narrow peaks and in dips. Those at the Fermi level are averaged over about 0.1 eV, so beside a steep edge they take in its tail.", "The rest of the states lies in shells that aren't named, such as most elements' outer s, or in no orbital, as between the atoms. Most metals' empty p shells aren't projected on, so their neighbours' counts and shares take in part of that weight.", "The empty d shell of Sr is projected on for the shares, and not for the counts.", "The d shell of Sr is wide enough to take in part of the neighbours' states, so its weight at the Fermi level can be too high.", "The remaining notes are on the crystal's structure and ground state.", "r²SCAN can give a metal moments that are too large, or that the real one lacks, and can choose the wrong order."], "values": {"filled_shells": {"Zn 3d": {"electrons_per_atom": 10.0, "centre_eV": -7.15, "lower_mark_eV": -7.2, "upper_mark_eV": -7.1}, "N 2p": {"electrons_per_atom": 4.9, "centre_eV": -2.21, "lower_mark_eV": -2.5, "upper_mark_eV": -1.1}}, "states_at_the_fermi_level_per_eV_per_atom": 0.33, "mean_states_per_eV_per_atom_in_ranges_from_the_fermi_level": {"−1.5 to 0 eV": 0.6, "−0.3 to 0 eV": 0.66, "0 to 0.3 eV": 0.46, "0 to 1.5 eV": 0.78}, "shares_at_the_fermi_level_percent": {"Sr 4d": 65, "N 2p": 2, "the rest": 33}, "states_at_the_fermi_level_per_eV_per_atom_of_its_element": {"Sr 4d": 0.32, "Zn 3d": 0.002, "N 2p": 0.05}}, "structure": {"cell": {"a": 7.446, "b": 8.021, "c": 12.722, "beta": 123.44}, "sites": [["Sr", "4e", 0.1251, 0.0259, 0.2331], ["Sr", "4e", 0.2158, 0.718, 0.0523], ["Sr", "4e", 0.3388, 0.1724, 0.0499], ["Zn", "4e", 0.2848, 0.087, 0.7502], ["N", "2a", 0, 0, 0]], "relaxed_in": "r²SCAN", "starting_structure": "a calculated one from the Alexandria database"}, "ground_state": {"method": "r²SCAN", "program": "our DFT code", "energy_above_hull_meV_per_atom": 14, "magnetic_order": "antiferromagnetic"}, "notes_on_the_results": {"notes": ["Within 1.5 eV of the Fermi level the density of states, per eV and atom and averaged over about 0.1 eV, is highest (1.19) at +1.20 eV. Within 1.5 eV of the Fermi level it is lowest (0.33) at the Fermi level."]}, "run_times": {"this_property": ["Our DFT code, r²SCAN single point with density of states, 4 runs (36 atoms, 45 k-points, 288-point k-mesh for the density of states, spin-polarised): 26 to 34 min each on 16 vCPUs (AMD EPYC), summing to 2.0 h.", "Of these, the runs added for the analysis of the shells (methods run: r²SCAN) used 17 vCPU-hours.", "Of these, the runs added for the analysis of the Fermi level (methods run: r²SCAN) used 16 vCPU-hours.", "A calculation may also rest on runs that weren't added for it."]}}